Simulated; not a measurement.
{"formula": "IrO2", "space_group": "P4_2/mnm", "property": "dilute substitutional solute", "of": {"solute": "N", "on_the_site_of": "O"}, "method": {"name": "r²SCAN supercell, relaxed in a fixed cell and corrected for its strain", "program": "dft", "known_error": "In pure non-magnetic metals, plain r²SCAN missed 22 measured heats of solution by 0.13 eV on average and up to 0.5, 32 changes of volume by 0.6 Å³ and up to 3.8, with transition metals' the worst, and 18 bindings with a vacancy by 0.07 eV and up to 0.2, and all three heats at saturation were 0.3 to 0.7 eV too high; no compound was checked."}, "notes": ["One atom of N took the place of one of O in a supercell of 72 atoms that repeats every 9.5 Å, and the atoms were relaxed in the fixed cell.", "No site between the atoms was calculated. Each relaxation kept its starting symmetry, so a lower form with less would have been missed. Zero-point motion and the entropy of vibrations are left out.", "The values leave out spin–orbit coupling."], "structure": {"cell": {"a": 4.487, "c": 3.162}, "sites": [["Ir", "2a", 0, 0, 0], ["O", "4f", 0.3087, 0.3087, 0]], "relaxed_in": "r²SCAN", "starting_structure": "a measured one from the Crystallography Open Database"}, "values": {"replaces": "O", "heat_of_solution_from_its_element_eV": 0.5, "chemical_potential_of_the_replaced_atom_for_that_heat_from_its_element_eV": -1.42, "heat_of_solution_at_saturation_eV": 0.5, "change_of_volume_Å3_per_solute_atom": -0.1}, "ground_state": {"method": "r²SCAN", "program": "dft", "energy_above_hull_meV_per_atom": 0, "magnetic_order": "none"}, "notes_on_the_results": {"notes": ["Its heat of solution on O is 0.50 eV, counted from N₂ molecules. That is for the growth of the host that favours the solute most, with a chemical potential, counted from the element at 0 K, of −1.42 eV for O, in equilibrium with elemental Ir. None of the compounds of N that were calculated would form first in that growth, so the heat at saturation is the same. The higher that is, the less dissolves there. The other elements' sites weren't calculated, and may be cheaper.", "Relaxing moves the nearest atoms: 3 Ir by 0.06 Å inwards on average. By the cell's stress and the host's bulk modulus, each atom of N would hardly change the crystal's volume, by −0.1 Å³. No moment was put on the solute."]}, "run_times": {"this_property": ["Choice of a supercell: 2 s on 16 vCPUs (AMD EPYC).", "r²SCAN single point, 5 runs: from 12 s (6 atoms, 2,160 k-points) to 4.8 min (72 atoms, 180 k-points) on 16 vCPUs (AMD EPYC), summing to 7.6 min.", "r²SCAN relaxation in a fixed cell, 2 runs (72 atoms, 3×3×3 k-mesh): 68 s (4 steps) and 69 s (5 steps) on 16 vCPUs (AMD EPYC).", "Together these used 2.7 vCPU-hours.", "Its runs, timed or not, include those on the perfect crystal, but not any shared ones behind its elements' energies and its competing phases."]}}